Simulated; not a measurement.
{"formula": "La2Ni4Zn5", "space_group": "Fmmm", "property": "plasma frequency and Fermi velocity", "method": {"name": "r²SCAN", "program": "The DFT code and BoltzTraP2 26.3.1", "known_error": "In our tests on 28 metals, its plasma frequencies missed the measured ones by 13% in the median and were mostly too high, most of all in the magnets Fe and FeSn, at 1.7 and 2.6 times the measured."}, "notes": ["BoltzTraP2 interpolated the bands from 1330 irreducible k-points. The sums over the Fermi surface are at 300 K, without spin–orbit coupling. The plasma frequency is Drude's, unscreened. All electrons are taken to have one mean free path λ, which isn't calculated. Correlations that make electrons heavier are left out."], "values": {"plasma_frequency_eV": 3.03, "rms_fermi_velocity_1e5_m_per_s": 3.43, "resistivity_times_mean_free_path_1e-16_ohm_m2": 19.7, "lowest_plasma_frequency_eV": 2.9, "highest_plasma_frequency_eV": 3.23, "resistivity_times_mean_free_path_along_best_axis_1e-16_ohm_m2": 19.0, "resistivity_times_mean_free_path_along_worst_axis_1e-16_ohm_m2": 21.2}, "structure": {"cell": {"a": 5.11, "b": 9.269, "c": 15.572}, "sites": [["La", "8i", 0, 0, 0.3564], ["Ni", "16m", 0, 0.1557, 0.1266], ["Zn", "4a", 0, 0, 0], ["Zn", "8e", 0.25, 0.25, 0], ["Zn", "8f", 0.25, 0.25, 0.25]], "relaxed_in": "r²SCAN", "starting_structure": "a calculated one from the Alexandria database"}, "ground_state": {"method": "r²SCAN", "program": "dft", "energy_above_hull_meV_per_atom": 51, "magnetic_order": "none"}, "notes_on_the_results": {"notes": ["The plasma frequency is 3.23 eV along c, 2.94 along b and 2.90 along a, with a root mean square of 3.03. On their own k-mesh, these sums have 0.50 states per eV and atom at the Fermi level.", "The resistivity times λ is 19.0 × 10⁻¹⁶ Ω m² along c, 19.1 along b and 21.2 along a, with a harmonic mean of 19.7."]}, "run_times": {"this_property": ["r²SCAN single point with band energies, 7 runs (11 atoms, 320 k-points): from 11 s (bands at 90 k-points) to 39 s (bands at 1,330 k-points) on 16 vCPUs (AMD EPYC), summing to 2.8 min.", "BoltzTraP2, band interpolation and Boltzmann transport, 4 runs (11 atoms, 7 bands): from 4 s (90 irreducible k-points) to 9 s (1,330 irreducible k-points) on 4 vCPUs (AMD EPYC), summing to 21 s.", "Together these used 45 vCPU-minutes."]}}